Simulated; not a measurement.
{"formula": "LiAgCl2", "space_group": "I-42d", "property": "orbital make-up of the electronic states", "method": {"name": "r²SCAN, with Löwdin's projections of the states", "program": "our DFT code", "known_error": "In our tests on 61 crystals, our DFT code and VASP agreed within 0.05 eV on a centre and 1 point on a share nine times in ten, but another choice of orbitals often changes a share by 10 to 60% of itself, and typically moves a centre by 0.1 eV, or by 0.3 for an early metal's d and 0.7 for a metal's p."}, "notes": ["Our DFT code projects the states on free atoms' orbitals, made orthogonal by Löwdin's method, and our own script averages over energy, so counts and shares are approximate.", "A shell's centre is the mean energy of the middle 80% of its filled states, over all its element's atoms, and its marks are the means around their 10% and 90% points. Its count includes its share of the bonds, so a formally empty shell has one too.", "Energies are from the valence-band top, and states are counted down to −12 eV, or −17 for Cl 3p. A shell may have gaps between its marks, so its centre is a mean and needn't be a level. Weight in a distant band can pull a mark far out, and the centre too.", "The shares of the highest filled and the lowest empty state are means over any states that are degenerate with them. Those within 0.3 eV can differ, since a flatter band nearby can outweigh that state.", "The remaining notes are on the crystal's structure and ground state.", "r²SCAN puts Cu's and Ag's filled d levels too high, so such a compound's gap is typically 1 to 2 eV too narrow, and can close."], "caution": "Some of these results are doubtful; see the notes after them.", "structure": {"cell": {"a": 5.793, "c": 11.072}, "sites": [["Li", "4a", 0, 0, 0], ["Ag", "4b", 0, 0, 0.5], ["Cl", "8d", 0.2148, 0.25, 0.125]], "relaxed_in": "r²SCAN", "starting_structure": "a calculated one from the Open Quantum Materials Database"}, "values": {"filled_shells": {"Ag 4d": {"electrons_per_atom": 9.9, "centre_eV": -1.57, "lower_mark_eV": -3.3, "upper_mark_eV": -0.4}, "Cl 3p": {"electrons_per_atom": 5.7, "centre_eV": -2.63, "lower_mark_eV": -3.6, "upper_mark_eV": -0.5}}, "shares_within_0.3_eV_of_the_valence_band_top_percent": {"Ag 4d": 54, "Cl 3p": 44, "the rest": 1}, "shares_within_0.3_eV_of_the_conduction_band_bottom_percent": {"Cl 3p": 7, "the rest": 93}, "shares_of_the_highest_filled_state_percent": {"Ag 4d": 52, "Cl 3p": 47, "the rest": 1}, "shares_of_the_lowest_empty_state_percent": {"Cl 3p": 5, "the rest": 95}}, "ground_state": {"method": "r²SCAN", "program": "our DFT code", "energy_above_hull_meV_per_atom": 24, "magnetic_order": "none"}, "notes_on_the_results": {"notes": ["The rest of the states lies in shells that aren't named, such as most elements' outer s, or in no orbital, as between the atoms. At the conduction-band bottom it is so large that the named shells are a poor description. Most metals' empty p shells aren't projected on, so their neighbours' counts and shares take in part of that weight."]}, "run_times": {"this_property": ["Our DFT code, r²SCAN single point with density of states (8 atoms, 5×5×5 k-mesh, 11×11×11 k-mesh for the density of states): 8 s on 16 vCPUs (AMD EPYC)."]}}